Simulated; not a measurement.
{"formula": "AgBiCr2O8", "space_group": "I-4", "property": "quasiparticle band gap", "method": {"name": "G₀W₀ from r²SCAN with the DFT code's correction for the incomplete basis, without phonons or spin–orbit coupling, but for the values that name the coupling", "program": "The DFT code, with the basis correction from", "known_error": "In our tests on 28 compounds of Ti, V or Cr, G₀W₀ from r²SCAN with the basis correction and the self-energy's diagonal alone missed 9 measured band gaps by 0.3 eV on average (by 6% in the median) and by 0.9 at worst, and was too wide in 7 and too narrow in 2. It lay from 0.27 eV below to 2.61 eV above the 19 measured optical gaps, which excitons can lower, and differed from them by 32% in the median. Spin–orbit coupling was included in 24 of those tests."}, "notes": ["For the gap with spin–orbit coupling, each band edge is moved as the coupling moves it in r²SCAN.", "Excitons absorb light below this gap: by some tens of meV in a covalent semiconductor, by up to several tenths of an eV in an oxide, and by 1 to 4 eV where molecular ions or separate groups, such as NO₂⁻ or VO₄³⁻, hold them.", "Coordinates of k are in the reciprocal axes of the conventional cell."], "structure": {"cell": {"a": 5.069, "c": 11.626}, "sites": [["Ag", "2a", 0, 0, 0], ["Bi", "2c", 0, 0.5, 0.25], ["Cr", "2b", 0, 0, 0.5], ["Cr", "2d", 0, 0.5, 0.75], ["O", "8g", 0.1232, 0.2398, 0.4201], ["O", "8g", 0.1295, 0.7435, 0.8259]], "relaxed_in": "r²SCAN", "starting_structure": "a measured one from the Crystallography Open Database"}, "values": {"band_gap_eV": 2.57, "gap_type": "direct, or nearly so", "valence_top_at": "near k = (0.04, 0.45, 0)", "conduction_bottom_at": "near k = (0.04, 0.45, 0)", "least_direct_gap_eV": 2.57, "numerical_error_eV": 0.25, "quasiparticle_weight_at_valence_top": 0.68, "quasiparticle_weight_at_conduction_bottom": 0.7, "gap_between_the_same_states_in_r²SCAN_eV": 1.56, "gap_between_the_same_states_with_bare_exchange_eV": 12.4, "band_gap_with_spin_orbit_eV": 2.36, "gap_type_with_spin_orbit": "indirect, but nearly direct", "valence_top_with_spin_orbit_at": "near k = (0.14, 0.36, 0.01)", "least_direct_gap_with_spin_orbit_eV": 2.38}, "ground_state": {"method": "r²SCAN", "program": "dft", "energy_above_hull_meV_per_atom": 0, "band_gap_eV": 1.56, "band_gap_with_spin_orbit_eV": 1.35, "magnetic_order": "none"}, "notes_on_the_results": {"notes": ["Other k-points, in another valley or along a flat band, lie so near an edge in energy that whether the gap is direct is too close to tell. Taken at face value, the valence band is about as high at a point near k = (0.19, 0.31, 0.06) as at a point near k = (0.04, 0.45, 0), and the conduction band is 0.02 eV higher at the zone-boundary point k = (0.5, 0, 0.5) than at a point near k = (0.04, 0.45, 0).", "On 64 k-points, with the screening and the empty bands cut off at 100 eV, G₀W₀'s gap is an unconverged 2.76 eV between the final edge states. Extrapolating the mesh, from 27 and 64 points, changes that by 0.00 eV. The DFT code's own correction for the incomplete basis, taken from two further runs on that finer mesh, one without it and one with it and with the program's own choice of bands and screening cutoff, changes it by −0.19 eV. An edge lies between the mesh's points, where the correction is interpolated. The numerical error is about ±0.25 eV, mostly from the basis. The basis's share of that error isn't measured for this crystal, but is taken as 40% of the correction, and at least 0.25 eV.", "The compact d levels of Ag and Cr converge very slowly with the basis in GW, so where they form a band edge, the gap rests on the DFT code's correction for that basis, and may be off by a few tenths of an eV. Its accuracy isn't established for Cr, where the error may be larger.", "As is usual, this G₀W₀ takes only the self-energy's diagonal, and linearises the quasiparticle equation. The weights Z are from the runs without the basis correction.", "The DFT code gives the quasiparticle levels and their correction for the basis, and our own scripts extrapolate them in k-points and interpolate them onto a denser mesh of k-points."]}, "run_times": {"this_property": ["G₀W₀@r²SCAN quasiparticle energies with their ground state (12 atoms, 3×3×3 k-mesh, 394 bands, 100 eV screening cutoff): 23 s on 4 vCPUs (AMD EPYC).", "G₀W₀@r²SCAN quasiparticle energies with their ground state (12 atoms, 4×4×4 k-mesh, 394 bands, 100 eV screening cutoff): 23 s on 16 vCPUs (AMD EPYC).", "r²SCAN single point with band energies, 2 runs (12 atoms, 75 k-points): 8 s (bands at 4 k-points) and 9 s (bands at 12 k-points) on 4 vCPUs (AMD EPYC).", "G₀W₀@r²SCAN quasiparticle energies without the basis correction, with their ground state (12 atoms, 4×4×4 k-mesh, 394 bands, 100 eV screening cutoff): 2.2 min on 4 vCPUs (Intel Xeon).", "G₀W₀@r²SCAN quasiparticle energies with the basis correction, with their ground state (12 atoms, 4×4×4 k-mesh, 270 bands, 100 eV screening cutoff): 2.5 min on 4 vCPUs (Intel Xeon).", "r²SCAN+SOC single point with band energies (12 atoms, 75 k-points, with a search for the band edges over many further k-points): 17 s on 16 vCPUs (AMD EPYC).", "Together these used 32 vCPU-minutes."]}}